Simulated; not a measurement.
{"subject": "Diffusion of one Y adatom on fcc Co(100)", "series": ["Adatoms on fcc Co(100), in which the adatom changes", "Y adatoms on metals' fcc (100) faces, in which the substrate's metal changes"], "substrate": "The cell has Co₈₀ and one adatom, in 10.06 × 10.06 Å at 90°, and is 22.8 Å high. It was cut from the fcc crystal (a = 3.557 Å in RPBE), with close-packed rows along x, and its lowest 32 atoms are held. In RPBE the slab's moments of over 0.3 μB are all parallel. The clean slab was relaxed in each semilocal method, also from one random shake, which found nothing lower by over 0.02 eV. No other reconstruction was tried, whatever the real face does.", "method": {"RPBE": "Plane-wave PAW in the DFT code, with a cutoff of 420 eV (the middle of a smooth one), 3 × 3 k-points centred on Γ, Gaussian smearing of 0.15 eV extrapolated to zero, and a dipole correction. Spin is collinear, with a free moment. Each site and saddle is converged to 0.03 eV/Å on DFT's own forces, and each saddle's DFT curvature along its path is negative or nearly zero, unless a doubt says otherwise. Forces had an SCF tolerance of 1e-6 eV an atom, which is looser than the default. Each energy had the default, and the program's search for lower electronic states. In a magnetic slab that search keeps the order of the slab's moments.", "r²SCAN+rVV10": "Converged in the same way at its own lattice constant (-1.5%), with a cutoff of 510 eV. Its points began at RPBE's, and it had no search of its own for other sites or paths.", "search": "The learned potential PET-OMat-S v1.0.0, corrected to this case's 14 RPBE points, proposed the structures. From 5 unlike places it found 1 site and traced 1 path between sites, and 3 exchanges with one surface atom, of which DFT followed the lowest if it came within about 0.6 eV of the hops. Every energy here is DFT's, but which sites a saddle joins, and the stability of each point in other directions, rest on that corrected potential. An exchange that DFT didn't follow can still end far below the adatom's lowest site.", "left_out": "The energies have no zero-point or thermal part, and no spin–orbit coupling. The cell is neutral, and the surface has no defects but those named."}, "known_errors": ["Against 87 measured barriers on flat faces, mostly of metals, r²SCAN+rVV10's median error is 26% (0.08 eV), more often too high than too low, which misses our mark of 20%. Between cases that share an adatom or a substrate and differ by over 0.1 eV, it has the right order in 169 of 186 pairs, with a mean error of 47% of the mean difference. The measurements have errors too, and those of different laboratories sometimes differ severalfold. On the 67 that all three have, the median errors are 25% in r²SCAN+rVV10, 26% in PBEsol and 19% in RPBE.", "Against 26 measured adsorption energies of metal atoms, nearly all on metals, r²SCAN+rVV10's median error is 26% (0.53 eV; always guessing the measured median gives 15%), and it binds too strongly in 21. That misses our mark of 10%.", "A harder search from other starts, begun on another potential, was made for 24 random cases of this sort. It changed none of 31 barriers by over 0.03 eV, and 2 more had a value in only one of the searches. Rearranged structures are only met by chance, and it met one over 0.1 eV below the usual search's lowest in 1 of those cases. In one its lowest site was 1.6 eV (20%) higher.", "In 15 random cases on flat metals, two more layers with a finer k-mesh and more vacuum changed barriers by a mean of 0.01 eV (2% of their mean size) and at most 0.03 eV, and adsorption energies by a mean of 0.04 eV (1% or less of their mean size) and at most 0.14 eV. In 1 case the larger cell gave no barrier. In one more the two cells' lowest sites were unlike structures, 2.8 eV apart.", "In 11 random cases on flat metals, a wider cell changed barriers by a mean of 0.01 eV (3% of their mean size) and at most 0.07 eV, and adsorption energies by a mean of 0.04 eV (1% of their mean size) and at most 0.11 eV. In one more the two cells' lowest sites were unlike structures, 1.1 eV apart."], "meanings": "An adsorption energy is from the clean slab and the free atom, and is negative where the atom binds. A barrier for hopping is the highest saddle on the lowest route that was found from the adatom's lowest site to a copy of it, less that site's energy. A structure counts as rearranged, and not as a site, if an atom of the slab has left its place, or if the adatom lies over 2 Å below where it would touch the slab from above (by covalent radii).", "energies_eV": {"barrier for hopping, in the easiest direction": {"RPBE": 0.171, "r²SCAN+rVV10": 0.067}, "adsorption energy": {"RPBE": -4.584, "r²SCAN+rVV10": -4.79}}, "rates_per_second": {"about": "At 25, 100, 250 and 400 °C, for crossing one copy of that saddle from the site that its barrier counts from, by transition-state theory with no tunnelling or recrossing. Every method takes RPBE's prefactors, which treat the adatom alone, on a held slab, as a quantum harmonic oscillator. The prefactors haven't been checked against measurements, and an error of 0.1 eV in a barrier changes a rate 49-fold at 25 °C and 5.6-fold at 400 °C.", "hopping, in the easiest direction": {"prefactor": "1.2e12, 1.2e12, 1.2e12, 1.2e12 (from vibrations of 1.4, 1.4 and 5.0 THz at the site, and 1.7 and 5.2 THz across the saddle)", "RPBE": "1.5e9, 5.9e9, 2.7e10, 6.3e10", "r²SCAN+rVV10": "8.8e10, 1.5e11, 2.7e11, 3.8e11"}}, "routes_in_RPBE": {"barrier for hopping, in the easiest direction": "Routes of this height span the whole plane. On the corrected potential one of them has 1 move, of 2.5 Å, and advances by (0.0, -2.5) Å."}, "sites_and_saddles_in_RPBE": {"lowest site": {"place": "a fourfold hollow", "nearest_neighbours_A": "1 Co at 2.65, 1 Co at 2.67, 1 Co at 2.70, 1 Co at 2.73", "height_over_the_clean_slab's_outermost_atom_A": 1.99, "most_displaced_atom_of_the_slab": "Co, by 0.04 Å", "adatom's_Bader_charge_e": 1.22, "adatom's_Hirshfeld_moment_muB_along_the_top_layer's": -0.59, "change_in_the_work_function_eV": -1.18, "atoms_around_the_adatom_A": "Y 0.00 0.00 0.00; Co 1.19 -1.23 -2.02; Co 1.19 1.30 -2.01; Co -1.34 -1.22 -2.00; Co -1.34 1.30 -1.99; Co -0.08 0.04 -3.72"}, "saddle of the hop": {"energy_over_the_lowest_site_eV": 0.171, "place": "a bridge", "nearest_neighbours_A": "1 Co at 2.46, 1 Co at 2.47", "height_over_the_clean_slab's_outermost_atom_A": 2.0, "most_displaced_atom_of_the_slab": "Co, by 0.11 Å", "adatom's_Bader_charge_e": 1.22, "adatom's_Hirshfeld_moment_muB_along_the_top_layer's": -0.51, "change_in_the_work_function_eV": -1.16, "adatom's_rough_share_of_the_motion_along_the_path": 0.96, "atoms_around_the_adatom_A": "Y 0.00 0.00 0.00; Co 1.29 0.00 -2.10; Co -1.29 0.00 -2.10; Co 1.24 2.47 -1.96; Co 1.24 -2.47 -1.96; Co -1.24 -2.47 -1.96; Co -1.24 2.47 -1.96; Co 0.00 1.28 -3.75; Co 0.00 -1.28 -3.75"}}, "clean_surface": {"work_function_eV": {"RPBE": 4.36, "r²SCAN+rVV10": 4.43}, "top_layer's_d_band_centre_from_the_Fermi_level_eV": {"RPBE": {"Co": -1.45}}, "largest_Hirshfeld_moment_of_an_atom_muB": {"RPBE": 1.9, "r²SCAN+rVV10": 1.97}}, "free_atom": {"moment_muB": {"RPBE": 1.0, "r²SCAN+rVV10": 1.0}}, "run_times": ["r²SCAN+rVV10 relaxation of a bulk metal in the DFT code (1 atoms): 13 s on 8 vCPUs (AMD EPYC).", "r²SCAN+rVV10 relaxation of a clean slab (80 atoms): 447 s on 16 vCPUs (AMD EPYC).", "RPBE relaxation of a bulk metal in the DFT code (1 atoms): 6 s on 8 vCPUs (AMD EPYC).", "RPBE relaxation of a clean slab, 2 runs (80 atoms): 51 to 376 s each on 16 vCPUs (AMD EPYC, Intel Xeon).", "search for sites and paths on the learned potential PET-OMat-S v1.0.0 (81 atoms): 218 s on 8 vCPUs (AMD EPYC).", "RPBE single points that steer the search in the DFT code, 2 runs (81 atoms): 20 to 22 s each on one H100.", "search for sites and paths on the learned potential PET-OMat-S v1.0.0, corrected to the DFT points so far, 2 runs (81 atoms): 177 to 221 s each on 8 vCPUs (AMD EPYC).", "RPBE points that settle a minimum, and its search for lower states, in the DFT code (81 atoms): 97 s on one H100.", "RPBE points that settle a saddle, and its search for lower states, in the DFT code (81 atoms): 37 s on one H100.", "RPBE single point of a clean slab, with the search for lower states, in the DFT code (80 atoms): 361 s on 16 vCPUs (AMD EPYC).", "RPBE states of a free atom in the DFT code (1 atoms): 20 s on 8 vCPUs (AMD EPYC).", "RPBE single points for the adatom's vibrations in the DFT code, 2 runs (81 atoms): 27 to 36 s each on one H100.", "r²SCAN+rVV10 single point of a clean slab, with the search for lower states, in the DFT code (80 atoms): 563 s on 16 vCPUs (Intel Xeon).", "r²SCAN+rVV10 states of a free atom in the DFT code (1 atoms): 197 s on 8 vCPUs (Intel Xeon).", "r²SCAN+rVV10 points that settle a minimum, and its search for lower states, in the DFT code (81 atoms): 141 s on one H100.", "r²SCAN+rVV10 points that settle a saddle, and its search for lower states, in the DFT code (81 atoms): 58 s on one H100."]}